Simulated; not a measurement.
{"formula": "Cu2HfTe2Se", "space_group": "C2/m", "property": "point defect", "of": {"defect": "Se vacancy"}, "method": {"name": "DD-RSH-CAM supercell at one k-point, with the atoms held where r²SCAN left them after a search in PBEsol, and corrected for its size", "program": "VASP 6.6.1, with our DFT code for the band gap and the permittivities, and pydefect 0.10.1 for the correction", "known_error": "Seven anion vacancies' levels were 0.2 eV from measured ones on average."}, "notes": ["Charges from +2 to −2 were calculated, in a supercell of 48 atoms whose images lie 10.8 Å apart. There, at one mean-value k-point, away from Γ, VASP relaxed ten defect structures with PBEsol, and then, with r²SCAN, the best at each charge that the defect held. A relaxation stops, often at its first step in the second functional, once it is predicted to gain under 4 meV more in the first or 8 meV in the second, and that gain is counted. One that runs out of steps may have up to 50 meV left. The size correction (after Kumagai and Oba) uses a static permittivity of 11 to 20 by axis.", "The remaining notes are on the crystal's structure and ground state.", "r²SCAN puts Cu's and Ag's filled d levels too high, so such a compound's gap is typically 0.6 to 1.1 eV too narrow, and can close."], "caution": "Some of these results are doubtful; see the notes after them.", "structure": {"cell": {"a": 19.885, "b": 4.021, "c": 7.238, "beta": 98.39}, "sites": [["Cu", "4i", 0.0451, 0, 0.1569], ["Cu", "4i", 0.287, 0, 0.5761], ["Hf", "4i", 0.3579, 0, 0.9488], ["Te", "4i", 0.2498, 0, 0.2166], ["Te", "4i", 0.419, 0, 0.6294], ["Se", "4i", 0.083, 0, 0.854]], "relaxed_in": "r²SCAN", "starting_structure": "a calculated one from the Open Quantum Materials Database"}, "values": {"host_band_gap_eV": 0.99, "stable_charges": [2, 1, 0], "transition_levels": [{"charges": "+2/+1", "above_valence_band_eV": 0.1, "below_conduction_band_eV": 0.89}, {"charges": "+1/0", "above_valence_band_eV": 0.26, "below_conduction_band_eV": 0.74}]}, "ground_state": {"method": "r²SCAN", "program": "our DFT code", "energy_above_hull_meV_per_atom": 14, "magnetic_order": "none"}, "notes_on_the_results": {"notes": ["VASP then ran DD-RSH-CAM on four of the defect's structures and on the perfect cell, with the atoms held. Those are the states that were stable in r²SCAN or might become so, and the hybrid hasn't tested any other charge. The valence-band top is the perfect cell's highest level, moved by r²SCAN's step from its k-point to the true top, and the gap of 1.0 eV is DD-RSH-CAM's by our DFT code. These values leave out spin–orbit coupling, which narrows the ground state's gap by 0.09 eV. DD-RSH-CAM's share of exact exchange falls from 100% at short range to 9% at long range, which is the inverse of the crystal's electronic permittivity, and is half way between at 0.4 Å. Where a band edge is made of d levels whose shell isn't full, DD-RSH-CAM's gap can be far too wide: by 1 to 3 eV in the monoxides from MnO to NiO (Liu et al., 2020, J. Phys.: Condens. Matter 32, 015502). In our tests it is 0.7 eV too wide in TiO₂, whose shell is empty, and in LiCoO₂, whose cobalt has no moment, it is 6.5 eV where HSE06 gives 4.2. In our tests DD-RSH-CAM gives Cu₂O its measured gap, but makes those of CuCl, CuBr and CuI 0.5 to 0.8 eV too wide.", "As the Fermi level rises through the gap, the defect's charge goes from +2 to +1, then 0. (+2/+1) lies 0.10 eV above the valence-band top and 0.89 eV below the conduction-band bottom. (+1/0) lies 0.26 eV above the valence-band top and 0.74 eV below the conduction-band bottom. No negative state was found to be stable in the gap (though the crossing (0/−1) lies only 0.10 eV inside the conduction band).", "Counting from the valence-band top, the study from r²SCAN's energies, in HSE06's gap of 0.9 eV, has no level in the gap.", "At a charge of +2, its 2 nearest Cu (at first 2.42 to 2.54 Å away) move about 0.3 Å outwards, and its 2 nearest Hf (at first 2.64 Å away) move about 0.35 Å outwards. At a charge of +1, with one unpaired electron and 62% of the atoms' spin on two Hf, one Cu and two Te, its 2 nearest Cu (at first 2.42 to 2.54 Å away) move by up to 0.3 Å inwards, and its 2 nearest Hf (at first 2.64 Å away) move about 0.15 Å outwards. At a charge of 0, its 2 nearest Cu (at first 2.42 to 2.54 Å away) move by 0.1 to 0.4 Å inwards, and its 2 nearest Hf (at first 2.64 Å away) move by under 0.05 Å on average.", "That near the valence-band top, and at so high a charge, (+2/+1) may not lie in the gap at all, given the error of the correction for the cell's size.", "The charge +1 is stable by only 0.08 eV, which is within this method's error, so it may not be stable at all."]}, "run_times": {"this_property": ["Our DFT code, r²SCAN DFPT permittivity and Born charges with their ground state (12 atoms, 135 k-points, 375-point k-mesh for the density and further k-points of its own for the field's response): 5.2 min on 16 vCPUs (Intel Xeon).", "Our DFT code, RPA@r²SCAN dielectric matrix at one q-point with its ground state (12 atoms, 4 k-points, 1,194 empty bands, 150 eV screening cutoff): 44 s on 16 vCPUs (AMD EPYC).", "Our DFT code, DD-RSH-CAM single point, 2 runs (12 atoms, 64 k-points): 3.2 to 3.8 min each on 16 vCPUs (AMD EPYC).", "Our DFT code, DD-RSH-CAM's screened stand-in single point with band energies (12 atoms, 64 k-points, bands at 4 k-points): 5.2 min on 16 vCPUs (AMD EPYC).", "Our DFT code, r²SCAN single point (12 atoms, 36 k-points): 14 s on 4 vCPUs (AMD EPYC).", "Our DFT code, HSE06 single point with band energies (12 atoms, 64 k-points, bands at 4 k-points): 6.8 min on 16 vCPUs (AMD EPYC).", "Our DFT code, HSE06 single point (12 atoms, 64 k-points): 3.2 min on 16 vCPUs (AMD EPYC).", "Our DFT code, r²SCAN single point with band energies (12 atoms, 80 k-points, bands at 4 k-points): 19 s on 4 vCPUs (AMD EPYC).", "Our DFT code, r²SCAN DFPT Γ-point phonons, permittivity and Born charges with their ground state (12 atoms, 135 k-points, 375-point k-mesh for the density and further k-points of its own for the field's response): 5.8 min on 16 vCPUs (AMD EPYC).", "pydefect, finite-size charge corrections, 15 runs: 2 to 4 s each on 4 vCPUs, summing to 42 s.", "Its runs, timed or not, include those on the perfect crystal, and the semilocal search for the defect's structures."]}}